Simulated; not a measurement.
{"formula": "FrPu2Cl7", "space_group": "Cmmm", "property": "relaxed structure and formation energy", "method": {"name": "r²SCAN+U (U = 1 eV on Pu)", "program": "dft", "known_error": "On 18 oxides and halides of Np and Pu in our tests, each left out of the fit of its elements' energies, it missed measured formation enthalpies by 0.04 eV per atom on average, but, partly against estimated enthalpies, it put some halides 0.05 to 0.27 too low."}, "notes": ["DFT took every step of the relaxation. No distortion of lower symmetry was looked for, except any that an order of spins or orbitals brings, so the crystal may be unstable against one.", "The values with spin–orbit coupling rest on a further run, with no atom moved and the spins started along c. All the others leave it out.", "The hull is built from a list of measured and predicted phases of these elements, in the same method. Most of those were relaxed by a learned potential and then loosely by DFT, which in a few left the potential's cell as it was.", "The energies of the metals with a U, and of O₂, F₂ and Cl₂, each have a shift that is fitted to measured formation enthalpies.", "The density takes Pu's mass number as 244.", "A label such as Cl1 counts that element's sites, in the structure's order.", "The formation energy is relative to bcc Fr (a calculated form, as the solid has never been made), Pu's fitted energy and Cl₂'s fitted energy.", "Our list of phases has no other structure of this formula, so none was compared.", "Nearly all the compounds of Fr from which the hull is built are copies of like elements' compounds, so a missing competing phase is likelier than usual.", "The moments on plutonium are the spins alone, without the orbital moment, which opposes the spin and is usually as large or larger. The real moments on plutonium, and their order, may be quite different, or they may vanish. With five 5f electrons plutonium's real moment is about 1 μB at most, and with six it is zero, so a larger spin here doesn't mean a larger real moment.", "Francium and plutonium have no stable isotopes, so this crystal is radioactive.", "Its gap is called direct or indirect in the zone of the magnetic cell, which is twice as large as the crystal's primitive cell and folds its bands.", "The formation energy isn't corrected for spin–orbit coupling.", "In our tests on NpO₂ and PuO₂, the gap in r²SCAN+U was 0.9 to 1.4 eV too narrow (against the measured gaps in McCleskey et al., J. Appl. Phys. 113, 013515, 2013).", "With spin–orbit coupling a gap in r²SCAN+U is usually too narrow, so it needn't be nearer the real one than the gap without.", "r²SCAN+U can choose the wrong magnetic order, or give one to a crystal that really has none."], "caution": "Some of these results are doubtful; see the notes after them.", "structure": {"cell": {"a": 8.706, "b": 14.205, "c": 5.465}, "sites": [["Fr", "2a", 0, 0, 0], ["Pu", "4j", 0, 0.305, 0.5], ["Cl", "2c", 0.5, 0, 0.5], ["Cl", "4i", 0, 0.293, 0], ["Cl", "8q", 0.1876, 0.1415, 0.5]], "relaxed_in": "r²SCAN+U (U = 1 eV on Pu)", "before_relaxation": {"source": "a guess, made by putting other elements into another crystal's structure, with its cell estimated from like compounds, by learned potentials and a fit to DFT's volumes", "space_group": "Cmmm", "cell": {"a": 8.733, "b": 14.2, "c": 5.488}, "sites": [["Fr", "2a", 0, 0, 0], ["Pu", "4j", 0, 0.3048, 0.5], ["Cl", "2c", 0.5, 0, 0.5], ["Cl", "4i", 0, 0.2928, 0], ["Cl", "8q", 0.188, 0.1407, 0.5]]}}, "values": {"formation_energy_eV_per_atom": -2.425, "energy_above_hull_meV_per_atom": 3, "band_gap_eV": 1.89, "gap_is_direct": false, "least_direct_gap_eV": 1.94, "density_g_per_cm3": 4.71, "volume_Å3_per_atom": 33.79, "magnetic_order": "antiferromagnetic", "kind_of_order_is_decided_in_this_method": true, "net_moment_μB_per_formula_unit": 0.0, "band_gap_with_spin_orbit_eV": 1.63, "dimensions_of_bonding": 3, "is_polar": false, "nearest_neighbours_Å": {"Pu–Cl": 2.74, "Fr–Cl": 3.76}, "neighbours": {"Fr": "10 Cl (8 at 3.76 and 2 at 4.16 Å)", "Pu": "7 Cl at 2.74 to 2.84 Å [PuCl₇ pentagonal bipyramid]", "Cl1": "2 Pu at 2.77 Å (180° apart)", "Cl2": "2 Pu at 2.74 Å (173° apart) and 1 Fr at 4.16 Å", "Cl3": "2 Pu at 2.82 and 2.84 Å (110° apart) and 2 Fr at 3.76 Å"}, "lowest_mixture_of_other_formulas": [{"formula": "PuCl3", "space_group": "P6_3/m", "share_of_atoms": 0.6, "formation_energy_eV_per_atom": -2.461, "structure_is_from": "the Materials Project"}, {"formula": "Fr2PuCl5", "space_group": "Pnma", "share_of_atoms": 0.4, "formation_energy_eV_per_atom": -2.378, "structure_is_by_analogy": true}], "energy_above_that_mixture_meV_per_atom": 3}, "notes_on_the_results": {"notes": ["Through its 7 Cl, Pu shares edges with 2 Pu, and corners with 3 Pu. That count leaves out Fr.", "The relaxed crystal is itself among the listed phases, one built by analogy with a form of CsPu₂Cl₇.", "Occupations of the f shells' natural orbitals, out of 1 for each spin, with U = 1 eV on Pu: Pu, majority 0.99 × 5, 0.06 × 2 and minority 0.04 × 2, 0.03, 0.02 × 2, 0.01 × 2. These 5f orbitals are found without spin–orbit coupling, which would mix them, so the real states are combinations of them.", "The electrons with a U may settle in several states, and this is the lowest that a search found in this cell."]}, "run_times": {"relaxation_and_ground_state": ["r²SCAN+U single point, 19 runs (spin-polarised): from 28 s (10 atoms, 24 k-points, light settings) to 1.7 min (10 atoms, 120 k-points) on 4 vCPUs (Intel Xeon), summing to 21 min.", "r²SCAN+U single point, 2 runs (spin-polarised): 36 s (10 atoms, 180 k-points) and 76 s (20 atoms, 90 k-points) on 16 vCPUs (Intel Xeon).", "r²SCAN+U search for the lowest filling of the orbitals, 2 runs (spin-polarised, light settings): 62 s (20 atoms, 6 k-points) and 2.7 min (10 atoms, 9 k-points) on 4 vCPUs (Intel Xeon).", "r²SCAN+U relaxation (10 atoms, 32 k-points, spin-polarised, 4 steps): 41 s on 16 vCPUs (Intel Xeon).", "r²SCAN+U single point with band energies, 3 runs (20 atoms, spin-polarised): from 78 s (12 k-points, bands at 10 k-points) to 2.9 min (90 k-points, bands at 58 k-points) on 16 vCPUs (Intel Xeon), summing to 5.7 min.", "r²SCAN+U+SOC single point with band energies (20 atoms, 12 k-points, bands at 10 k-points): 6.7 min on 16 vCPUs (Intel Xeon).", "r²SCAN+U+SOC single point with band energies (20 atoms, 12 k-points, with a search for the band edges over many further k-points): 33 min on 32 vCPUs (Intel Xeon).", "Together these used 23 vCPU-hours."]}}